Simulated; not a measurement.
{"formula": "Er3ONS2", "space_group": "C2/m", "property": "electric field gradients and quadrupole couplings", "method": {"name": "r²SCAN", "program": "our DFT code", "known_error": "In our tests on 74 crystals, 83 quadrupole couplings of various elements lay typically 10% from the measured ones, and within 25% four times in five, though small ones can be far off."}, "notes": ["The gradients are for atoms at rest. Vzz is the tensor's principal value of largest size. A coupling is the size of eQVzz/h, for the isotope's tabulated quadrupole moment Q (Stone, IAEA, INDC(NDS)-0833, 2021). A site's number counts its element's sites in the structure's order.", "Any hyperfine field from the 4f moments of Er is left out.", "The remaining notes are on the crystal's structure and ground state.", "Er is calculated as trivalent, with its 4f electrons held in the core, so their moment and levels are left out. Its PAW file is pslibrary's, regenerated with an added f projector that was set by agreement with VASP.", "The gap in r²SCAN is usually too narrow, but the 4f levels that are left out, above all Pr's and Tb's, can really lie inside a wide gap, and make the real one narrower still."], "caution": "Some of these results are doubtful; see the notes after them.", "values": {"sites": {"Er1": {"Vzz_1e21_V_per_m2": null}, "Er2": {"Vzz_1e21_V_per_m2": null}, "Er3": {"Vzz_1e21_V_per_m2": null}, "O": {"Vzz_1e21_V_per_m2": -1.46, "asymmetry": 0.95, "isotope": "17O", "quadrupole_coupling_size_MHz": 0.906, "highest_NQR_line_MHz": 0.241}, "N": {"Vzz_1e21_V_per_m2": -1.79, "asymmetry": 0.39, "Vzz_axis": "at 29° to its shortest bond (to Er)", "isotope": "14N", "quadrupole_coupling_size_MHz": 0.884, "highest_NQR_line_MHz": 0.749}, "S1": {"Vzz_1e21_V_per_m2": 2.13, "asymmetry": 0.11, "isotope": "33S", "quadrupole_coupling_size_MHz": 3.58, "highest_NQR_line_MHz": 1.79}, "S2": {"Vzz_1e21_V_per_m2": -0.66, "asymmetry": 0.31, "isotope": "33S", "quadrupole_coupling_size_MHz": 1.1, "highest_NQR_line_MHz": 0.56}}}, "structure": {"cell": {"a": 14.973, "b": 3.769, "c": 9.406, "beta": 99.73}, "sites": [["Er", "4i", 0.0534, 0, 0.2619], ["Er", "4i", 0.196, 0, 0.6723], ["Er", "4i", 0.3903, 0, 0.0565], ["O", "4i", 0.4594, 0, 0.8619], ["N", "4i", 0.0941, 0, 0.8051], ["S", "4i", 0.2157, 0, 0.1517], ["S", "4i", 0.3648, 0, 0.5303]], "relaxed_in": "r²SCAN", "starting_structure": "a calculated one, made by putting other elements into a structure from the Materials Project or the Crystallography Open Database and relaxing it with the learned potential PET-OMat"}, "ground_state": {"method": "r²SCAN", "program": "our DFT code", "energy_above_hull_meV_per_atom": 7, "magnetic_order_without_4f_moments": "none"}, "notes_on_the_results": {"notes": ["In 10²¹ V/m², Vzz comes out as +24.9 (asymmetry 0.13) at Er1, −13.3 (asymmetry 0.07) at Er2 and +8.55 (asymmetry 0.37) at Er3. That isn't given as a value, since the 4f electrons are frozen as a round shell, which leaves out their own gradient.", "By Löwdin's projections, N's p orbital along the axis of Vzz holds 1.43 electrons, and the two across it 1.41 each on average. These counts move charge from anions to cations, so they compare only between sites with like neighbours, and to about 0.03 electron. In our tests an imbalance of under 0.2 electron followed the gradient poorly.", "Where the asymmetry is near 1, Vzz's sign and axis say little."]}, "run_times": {"this_property": ["Our DFT code, r²SCAN single point with electric field gradients (14 atoms, 144 k-points): 27 s on 4 vCPUs (Intel Xeon).", "Our DFT code, r²SCAN single point (14 atoms, 144 k-points): 37 s on 4 vCPUs (Intel Xeon).", "Together these used 4.3 vCPU-minutes."]}}